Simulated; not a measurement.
{"formula": "LiTlBr4", "space_group": "I-4", "property": "band gap under pressure", "method": {"name": "r²SCAN+rVV10, from cells of slightly less and more volume with the shape and atoms relaxed, at 0 K", "program": "dft", "known_error": "In our tests of r²SCAN on nine mostly stiff crystals without moments, the gap's dE/d ln V was on average 1.0 eV from the measured one and its dE/dP 7 meV per GPa, though a soft crystal's error per GPa can be many times that."}, "notes": ["The slopes leave out spin–orbit coupling, which can change them.", "The remaining notes are on the crystal's structure and ground state.", "The gap of a halide in r²SCAN+rVV10 is typically 25 to 35% too narrow, by our tests.", "With spin–orbit coupling a gap in r²SCAN+rVV10 is usually too narrow, so it needn't be nearer the real one than the gap without."], "structure": {"cell": {"a": 5.722, "c": 11.48}, "sites": [["Li", "2a", 0, 0, 0], ["Tl", "2c", 0, 0.5, 0.25], ["Br", "8g", 0.2712, 0.2455, 0.1196]], "relaxed_in": "r²SCAN+rVV10", "starting_structure": "a calculated one from the Alexandria database"}, "values": {"gap_slope_with_pressure_meV_per_GPa": -199, "gap_slope_with_log_volume_eV": 2.32, "least_direct_gap_slope_with_log_volume_eV": 2.32, "hydrostatic_bulk_modulus_GPa": 11.7}, "ground_state": {"method": "r²SCAN+rVV10", "program": "dft", "energy_above_hull_meV_per_atom": 25, "band_gap_eV": 2.08, "band_gap_with_spin_orbit_eV": 1.95, "magnetic_order": "none"}, "notes_on_the_results": {"notes": ["With 2% less and more volume (steps of 0.02 in ln V), and the shape and atoms relaxed, the pressure changes by +0.25 and −0.21 GPa, which is a bulk modulus of 11.7 GPa. Each 1% of volume changes a by 0.42% and c by 0.16%.", "The r²SCAN+rVV10 gap changes by −47 meV when squeezed and by +46 meV when stretched, so dE/d ln V is 2.32 eV and dE/dP is −198.9 meV per GPa.", "The gap stays direct, so the least direct gap has nearly the same slope.", "The remaining notes are on the crystal's structure and ground state.", "Another structure of this formula, one built by analogy with a form of LiGaBr₄, in space group P2_1/c, lies 6 meV per atom below the crystal."]}, "run_times": {"this_property": ["r²SCAN+rVV10 relaxation in a fixed cell, 7 runs (6 atoms, 200 k-points): from 4 s (1 step) to 12 s (3 steps) on 16 vCPUs (Intel Xeon), summing to 52 s.", "r²SCAN+rVV10 single point with band energies, 3 runs (6 atoms, 4×4×4 k-mesh, bands at 44 k-points): 9 to 14 s each on 4 vCPUs (Intel Xeon), summing to 36 s.", "Together these used 16 vCPU-minutes."]}}